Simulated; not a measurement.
{"formula": "CoPt2", "space_group": "I4/mmm", "property": "magnetic ground state among collinear orders", "method": {"name": "r²SCAN", "program": "dft", "known_error": "On metals of V to Ni other than oxides and halides in our tests, it told rightly whether a magnet has a net moment or is an antiferromagnet in 82 of 96, made strong magnets' net moments 14% too large on average, and gave moments to 13 of 22 that have no magnetic order. Its competing phases and elements may have used one too. Put on one zero, their energies agreed within 0.13 meV per atom in nine of ten, but about one magnetic run in fifty ended in another state."}, "notes": ["The moments are spins alone, and a site's is that within a sphere whose radius is about 0.4 of its atom's shortest bond.", "The values with spin–orbit coupling rest on a further run, with no atom moved and the spins started along c. All the others leave it out.", "Moments that are too large can reverse the polarisation's sign, as they do in iron.", "In our tests r²SCAN made most magnetic metals' net moments too large, a few by over half. A weak moment can be several times too large, and even a large one may not be real."], "caution": "Some of these results are doubtful; see the notes after them.", "values": {"magnetic_order": "ferromagnetic", "kind_of_order_is_decided_in_this_method": true, "net_moment_μB_per_formula_unit": 2.76, "magnetisation_T": 0.76, "site_moments_μB": {"Co": 2.26, "Pt": 0.31}, "spin_polarisation_at_fermi_level_percent": -45, "with_spin_orbit": {"sizes_of_spin_moments_μB": {"Co": 2.24, "Pt": 0.31}, "net_spin_moment_μB_per_formula_unit": 2.74}, "without_it_on_the_same_k_points": {"sizes_of_spin_moments_μB": {"Co": 2.27, "Pt": 0.32}, "net_spin_moment_μB_per_formula_unit": 2.78}, "list_of_orders": [{"order": "parallel spins", "energy_meV_per_magnetic_atom": 0}, {"order": "spins opposed in none of the Co–Co pairs at 2.71 Å and half at 6.02 Å", "energy_meV_per_magnetic_atom": 20}, {"order": "spins opposed in none of the Co–Co pairs at 2.71 Å and all at 6.02 Å", "energy_meV_per_magnetic_atom": 45}, {"order": "spins opposed in half of the Co–Co pairs at 2.71 Å and 3/4 at 6.02 Å", "energy_meV_per_magnetic_atom": 126}, {"order": "spins opposed in all of the Co–Co pairs at 2.71 Å and half at 6.02 Å", "energy_meV_per_magnetic_atom": 189}]}, "structure": {"cell": {"a": 2.712, "c": 11.438}, "sites": [["Co", "2a", 0, 0, 0], ["Pt", "4e", 0, 0, 0.3426]], "relaxed_in": "r²SCAN", "starting_structure": "a calculated one from the Alexandria database"}, "ground_state": {"method": "r²SCAN", "program": "dft", "energy_above_hull_meV_per_atom": 0}, "notes_on_the_results": {"notes": ["By their coarse meshes of k-points, the list's energies can be several meV off.", "The polarisation is averaged over about 0.1 eV, and is negative since it favours the minority spin.", "This is the lowest state found from nine collinear starts. The list's distances and energies, per Co, are from rougher runs with fewer k-points, on the structure relaxed from parallel spins. With the two compared states relaxed and with the full k-points, the best other state of short period lies 39 meV per Co higher. An order that turns over less often, as with two layers up and two down, lies closer to parallel spins, at +18.4 meV per Co with the full k-points, but isn't counted as the best other state. The list leaves out further states, from +135 up."]}}